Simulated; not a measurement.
{"formula": "MgO", "space_group": "Fm-3m", "property": "point defect", "of": {"defect": "interstitial Al"}, "method": {"name": "r²SCAN supercell at one k-point, searched from several starting structures in PBEsol, corrected for its size, and set against HSE06's band edges, with the energies of the states that are stable or nearly so from a larger supercell of 160 atoms", "program": "VASP 6.6.1, with our DFT code for the band edges and the permittivity, and pydefect 0.10.1 for the correction", "known_error": "This sort of defect wasn't checked systematically, but donors' levels deeper than 0.1 eV were 0.4 eV from measured ones on average, and anion vacancies' 0.6 eV; formation energies were 0.5 eV off for Schottky and Frenkel pairs, nearly all in halides, and a like calculation of neutral oxygen vacancies was 0.8 eV off; those tests had no larger supercell."}, "notes": ["Charges from +3 to +1 were calculated, in a supercell of 78 atoms whose images lie 9.9 Å apart. There, at one mean-value k-point, away from Γ, VASP relaxed six defect structures with PBEsol, and then, with r²SCAN, the best at each charge that the defect held. A relaxation stops, often at its first step in the second functional, once it is predicted to gain under 4 meV more in the first or 8 meV in the second, and that gain is counted. One that runs out of steps may have up to 50 meV left. The size correction (after Kumagai and Oba) uses a static permittivity of 9.8.", "The remaining notes are on the crystal's structure and ground state.", "The gap in r²SCAN is typically 20 to 30% too narrow, by our tests."], "caution": "Some of these results are doubtful; see the notes after them.", "structure": {"cell": {"a": 4.204}, "sites": [["Mg", "4a", 0, 0, 0], ["O", "4b", 0.5, 0.5, 0.5]], "relaxed_in": "r²SCAN", "starting_structure": "a measured one from the Crystallography Open Database"}, "values": {"host_band_gap_eV": 6.54, "stable_charges": [3, 2, 1, 0], "further_charges_may_be_stable": true, "transition_levels": [{"charges": "+3/+2", "above_valence_band_eV": 4.44, "below_conduction_band_eV": 2.1}, {"charges": "+2/+1", "above_valence_band_eV": 4.82, "below_conduction_band_eV": 1.72}, {"charges": "+1/0", "above_valence_band_eV": 6.49, "below_conduction_band_eV": 0.05, "kind": "shallow donor"}], "formation_energy_with_fermi_level_at_valence_band_top_eV": {"+3": -3.91, "+2": 0.53, "+1": 5.35, "0": 11.84}, "formation_energy_with_fermi_level_in_mid_gap_eV": 5.9, "growth_for_these_energies": {"favours_the_defect": "most", "chemical_potentials_from_elements_at_0_K_eV": {"Al": 0.0}, "in_equilibrium_with": ["elemental Al"]}, "unpaired_electrons": {"+3": 0, "+2": 1, "+1": 0}, "capture_of_a_carrier": {"charge_before": 2, "captures": "hole", "zero_phonon_line_eV": 4.44, "relaxation_energy_eV": 2.46, "mean_phonon_energy_meV": 48, "huang_rhys_factor": 51.4, "classical_barrier_to_nonradiative_capture_eV": 0.4, "emission_peak_if_radiative_eV": 1.98, "emission_width_at_300_K_eV": 0.95}}, "ground_state": {"method": "r²SCAN", "program": "our DFT code", "energy_above_hull_meV_per_atom": 0, "magnetic_order": "none"}, "notes_on_the_results": {"notes": ["Aligned by the mean electrostatic potential, HSE06's valence-band top lies 0.84 eV below r²SCAN's, and its conduction-band bottom 0.04 eV above r²SCAN's, whose gap is 5.66 eV with the supercell's settings. Unless it is said below, a deep level stays put while those edges move, so its depth changes by that edge's shift.", "With r²SCAN, VASP also relaxed the states that are stable or nearly so in a larger supercell, of 160 atoms whose images lie 12.6 Å apart, and corrected them likewise. That changed their energies by −0.15 eV at +3, −0.09 eV at +2 and −0.12 eV at +1. The results include those changes, while the structures, the relaxation that follows a capture and any other state's energy are the first cell's. Counting from the valence-band top, the first cell alone gave (+3/+2) at 4.38 eV; (+2/+1) at 4.85 eV; (+1/0) shallow, about 0.053 eV from the conduction-band bottom by a hydrogen-like model. A still larger cell might move the formation energy by up to as much again, either way.", "The level (+1/0) is shallow: no supercell had that charge, and a hydrogen-like model with a calculated band mass of 0.37 free-electron masses binds it by roughly 0.053 eV.", "At a charge of +3, it has 4 O at 1.71 Å. At a charge of +2, with one unpaired electron and 47% of the atoms' spin on one Al and one Mg, it has 3 O at 1.75 Å, and one Mg atom has moved 1.4 Å away from it. At a charge of +1, it has 3 O at 1.80 Å, and one Mg atom has moved 1.3 Å away from it.", "At a charge of +2 the defect can capture a hole from the valence-band top, which frees 4.44 eV. The atoms then move, by 7.6 amu^½ Å in mass-weighted distance, and give 2.46 eV to phonons, so the emission peaks at 1.98 eV. Of that relaxation, 0.28 eV is the correction for the cell's size, mostly for the ions' polarisation beyond it. The motion and its forces are only those within the cell. By the forces that set off that motion, the phonons' mean energy is 48 meV, and so the Huang–Rhys factor is 51. That makes the band 0.81 eV wide at half its height in the cold, and 0.95 eV at 300 K. The two states' parabolas cross 0.40 eV up, which is the classical barrier to capture without light. Any error in HSE06's gap passes into these energies. Stiff modes rule the phonons' mean energy, so the Huang–Rhys factor is a lower bound. The hole is taken from its band's edge, though by this method it first traps itself in this crystal, by 0.33 eV, which would lower the zero-phonon line by as much. In our tests in GaN, this method's emission peaks were 0.15 to 0.9 eV too low.", "No run was made at a charge of 0, so a deeper state there isn't ruled out. No run was made at a negative charge, since the search stops where PBEsol shows no level of the defect's own for more electrons, so such a state isn't ruled out. No search was made for a distortion that traps its electron on the host's atoms, and one so light is taken to stay free.", "With the Fermi level less than 1.30 eV above the valence-band top its energy is below zero, so it would form until it had pushed the Fermi level back.", "The size correction reaches 2.8 eV in the first supercell, so the energy at a charge of +3 is less sure. Each charge's spin was chosen at a k-point that splits degenerate levels, and in PBEsol unless another came close there, so a higher one may be the true one. Only its likeliest places were calculated, so a lower one may have been missed. Only the nearest neighbours are listed, so longer bonds may be left out. HSE06 often makes so wide a gap too narrow, by a few tenths of an eV or, in the widest, by over 2 eV, so levels may lie further from one edge or both than is given, and one just inside the true gap may be missed. The edges' error also passes into the formation energies of charged states, and of those with a shallow or localised carrier.", "The functionals r²SCAN and HSE06 agree that this defect can turn positive (a donor level), and that it is stable at a charge of +3, +2, +1 and 0. A level counts here however deep it is, and needn't dope the crystal. Further charges may be stable in each. Of the levels that can be compared, (+2/+1) differs most: r²SCAN and HSE06 put it 74% and 71% of the way up their gaps, and differ by 3% of the gap. These results aren't independent: the hybrid starts from r²SCAN's structures and spins and tries no other charge, and r²SCAN takes HSE06's band edges. The defect wasn't calculated in DD-RSH-CAM.", "Across a series of dopants between the atoms in this crystal, r²SCAN, HSE06 and DD-RSH-CAM mostly agree on the trend of the levels that all three give as values. Among 10 dopants, 93 pairs of those levels have the same charges and lie at least 5% of the gap apart in some functional, and all three put 79 of these pairs in the same order. That leaves out any level that one of them doesn't settle, on which they may agree less. On whether a dopant can turn positive, negative, both or neither anywhere in the gap, they agree for 8 of the 9 whose stable charges all three give.", "The remaining notes are on the crystal's structure and ground state.", "Learned potentials relaxed some other structures of this formula and put them higher, and DFT didn't calculate them, so one may still be lower."]}, "run_times": {"this_property": ["Our DFT code, r²SCAN single point (2 atoms, 8×8×8 k-mesh): 4 s on 4 vCPUs (Intel Xeon).", "Our DFT code, HSE06 single point (2 atoms, 7×7×7 k-mesh): 2 s on 16 vCPUs (Intel Xeon).", "Our DFT code, r²SCAN single point with band energies (2 atoms, 10×10×10 k-mesh, bands at 4 k-points): 6 s on 4 vCPUs (Intel Xeon).", "Our DFT code, r²SCAN DFPT Γ-point phonons, permittivity and Born charges with their ground state (2 atoms, 8×8×8 k-mesh, further k-points of its own for the field's response): 7 s on 4 vCPUs (Intel Xeon).", "pydefect, finite-size charge corrections, 14 runs: 1 to 3 s each on 4 vCPUs (AMD EPYC), summing to 32 s.", "Its runs, timed or not, include those on the perfect crystal, and any on an element, but not those behind its hull of competing phases."]}}